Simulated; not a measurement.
{"film": "amorphous In–Ga–Zn oxide (In:Ga:Zn = 5:1:6)", "defect": "one added H", "series": "Added H atoms in amorphous In–Ga–Zn oxide (In:Ga:Zn = 5:1:6), from site to site", "method": "Plane-wave PAW DFT in our DFT code, at the one k-point (¼, ¼, ¼) and at the film's own fixed lattice. r²SCAN found the structures, with the middle of a smooth cutoff at 330 eV in the searches and then at 540 eV. HSE06, DD-PBE0 and HISS are single points at those structures, at 510 eV. DD-PBE0 has 1/ε∞ = 0.256 of exact exchange, by the film's calculated ε∞, and HISS is a double range-separated hybrid. An even number of electrons was relaxed without spin, and then tested for a lower magnetic state in r²SCAN, but in the hybrids only at saddles with a narrow gap. \"HSE06, relaxed\" is no single point, but has each structure converged again in HSE06. At each charge DFT relaxed starting structures about the site, and for a full shell that stayed there a learned potential proposed more. The lowest form at the site was taken, which needn't be the lowest in the cell. Where hops were searched, it then settled, step by step, into any lower minimum that it reaches with its electrons kept, either over less than 0.2 eV or, if that minimum is no hop away, by a way no higher than its lowest hop. Values are for the settled form unless they say otherwise. H was searched throughout one sphere, of radius 3.5 Å about an O, so its forms lie at different places. At +1 it's a hydroxyl. At −1 it was searched as H⁻ on metal, and separately as a hydroxyl beside two electrons that metals trap within 4.2 Å of the H, and a level takes the lower of those in each method unless it says otherwise. That second search mostly began by drawing two metals together as the O between them made way. It had no learned potential, hops or settling, so how fast its form arises is unknown, and charge 0 wasn't started from it. A hop moves an O or H by over 1.5 Å to another site, or changes what an H is bonded to. It keeps any trapped electrons at every minimum and saddle on its way, and in r²SCAN has a barrier back of at least 0.15 eV. Its barrier is r²SCAN's highest saddle over the start, with no zero-point energy or correction for images. Where it has several, those within 0.1 eV of that one were tested too, and some lower ones, as where its prefactor is large. Its rate adds the waiting time over any of them that lengthens the wait by a quarter or more in some method. An untested one may still be the slowest. A rate is along that one way, and counts no time in any minimum but the start. A hop's end may fall further. A single hop may be undone, so these aren't the activation energies of diffusion. Climbing-image nudged elastic bands (NEBs) ran towards the likeliest neighbouring minima. A saddle was sought at each hump, and any that converged was relaxed down both sides, until saddles, or NEBs with no hump, joined the two ends, or a few rounds had run. The lowest hops found are given, with each sort of end in turn. Rates are from harmonic transition-state theory with quantum modes and no thermal expansion, times Skodje and Truhlar's tunnelling factor for a parabolic barrier. A prefactor is one saddle's rate divided by exp(−barrier/kT), so it includes the zero-point energy, which the barrier leaves out. Every method's rate has r²SCAN's prefactor, in which any other mode within 15 cm⁻¹ of zero counts as 15. The modes are the whole cell's, at the lower cutoff. Structures and charges are r²SCAN's. In, Ga and Zn count as bonded to O within 2.65, 2.35 and 2.5 Å, and to H within 2.45, 2.2 and 2.25. A bond to O is broken or made if it passes that by 0.15 Å on both sides. Coordinates are in Å from the O, the vacant site, the H or the middle of two H.", "film's_making": "The film is modelled by 7 cubic, periodic and stoichiometric cells of 162 atoms, with no surface and no hydrogen of their own. A learned potential cooled each from a melt, at 10 K/ps from 1,900 to 700 K, at no pressure. 1 more of this film's cells was dropped for beginning to crystallise. r²SCAN relaxed the cells to zero pressure, though a cube keeps a shear stress of about 1 GPa, and aged them: it put a vacancy (neutral, and +2) or a proton at each O, or a hydride beside each metal atom, relaxed, undid that and relaxed again, and kept any form that was over 0.04 eV lower with no O–O or metal–metal bond. A wider search can still find lower ones. A sputtered or ALD film isn't made so, and its structure may differ.", "known_errors": "At 34 sites r²SCAN's search was repeated with twice the effort and another seed. Of their 50 lowest barriers, 37 stayed within 0.05 eV. The rest moved by a median of 24%, and three several-fold, mostly as the defect began in another form. At the full cutoff and with opposite finite differences, 12 hops' r²SCAN prefactors moved by 0.08 of a decade (root mean square; 20%), but the harmonic approximation itself wasn't tested. Converged again in cells eight times as large, in r²SCAN at the lower cutoff, 61 barriers moved by 0.10 eV (root mean square; 12% of their mean), and most where the defect rearranges the film widely. Nine more had saddles whose filled level lay over r²SCAN's conduction edge or within 0.3 eV of it, and at least four of those ionised. Even with their electrons kept at the defect, the nine fell by 25% on average (17% in HSE06 at those structures), and two by over 75%. At the same structures, 31 r²SCAN barriers differed in VASP by 0.05 eV (root mean square; 6%). Against the RPA at the same structures, 36 barriers of defects with H were on average 12% lower in r²SCAN, and 7 to 8% in HSE06 and DD-PBE0, while HISS's scattered by 12%. For 24 of bare vacancies, the root mean square difference was 5% in HSE06 and DD-PBE0, 10% in r²SCAN and 14% in HISS. ", "lab_check": "We found no measurement of single hops in a film, or of H⁻'s, so only H⁺'s long-range diffusion was tested. For H⁺ in crystalline In₂O₃, HSE06's diffusivity at 450 °C was 6 times the measured one, within our bar of 30 times, but its activation energy was 44% (0.21 eV) too high, which misses our bar of 25%. In amorphous InGaZnO₄, HSE06's diffusivity (a geometric mean of eight cells) was off from four measured ones by a factor of 12 (from the logarithms' root mean square), within the bar of 30, being about 12 times too low at 100 °C and 19 times too high at 400. Its activation energy was 54% (0.44 eV) over the slope through those four, which misses the bar of 25%, and the other methods' were 46 to 68% over. The search was widened after the first comparison, in which HSE06 had a factor of 14 and 61%. The four are from one study, by way of a later paper's figure, of films rich in H whose ratio we took to be 1:1:1, and don't lie on one line: deuterium's slope up to 200 °C is 0.89 eV, and H's from 300 °C is 1.29. In crystalline ZnO, where we set no bar as measured slopes disagree, HSE06's diffusivity at 300 °C was about 85 times two measured ones, which traps may lower. Models of films' anneals and transistors' drift that were built on like calculations have missed their tests against measurements.", "cell": {"atoms": "In30 Ga6 Zn36 O90", "side_Å": 12.75, "film's_density_g/cm³": 6.14}, "site": "cell 6, site 82, an O that was chosen at random, apart from its cell's others", "charges": [{"charge": "+1", "start": {"hydrogen_is": "a hydroxyl", "hydrogen": [{"nearest_O_Å": 0.984, "next_O_Å": 1.92, "between_those_O_Å": 2.9, "nearest_O's_metals": "Zn at 2.01 Å (4 O), In at 2.21 Å (6 O), In at 2.22 Å (6 O)", "Bader_charge_e": 0.61}]}, "search": "19 relaxations at neighbouring places, 37 NEBs and 58 saddles, after pooling with another search in this cell", "hops": [{"hop": "the proton moves to another O", "saddles_on_the_way": 1, "H_moves_Å": [2.79], "film's_change": {"furthest_move": "O by 0.26 Å"}, "saddle": {"its_unstable_mode_moves_most": "H", "hydrogen": [{"nearest_O_Å": 1.239, "next_O_Å": 1.24, "between_those_O_Å": 2.42, "nearest_O's_metals": "In at 2.14 Å (5 O), In at 2.27 Å (5 O), In at 2.35 Å (6 O)", "Bader_charge_e": 0.61}], "atoms_within_3.5_Å_of_the_moving_H_xyz": "H 0.00 0.00 0.00; O -0.90 -0.55 -0.65; O 0.60 0.95 0.53; In -0.94 1.80 -0.72; In -0.73 -2.49 0.22; O 1.12 -2.14 1.08; O 2.43 -0.48 -1.28; Zn 0.85 1.32 2.44; In 2.27 1.80 -0.53; O 0.75 2.02 -2.10; Ga 2.59 -1.75 0.12; O -2.94 1.53 0.33; In -2.62 -0.49 -2.12; Zn 1.09 0.42 -3.29", "imaginary_wavenumber_cm⁻¹": 1172}, "end": {"hydrogen_is": "a hydroxyl", "hydrogen": [{"nearest_O_Å": 0.978, "next_O_Å": 2.11, "between_those_O_Å": 3.05, "nearest_O's_metals": "In at 2.25 Å (5 O), In at 2.26 Å (5 O), In at 2.30 Å (6 O)", "Bader_charge_e": 0.58}]}, "end_over_the_start_eV": {"r²SCAN": 0.31, "HSE06": 0.29, "DD-PBE0": 0.29, "HISS": 0.29, "HSE06, relaxed": 0.29}, "barrier_eV": {"r²SCAN": 0.78, "HSE06": 0.77, "DD-PBE0": 0.78, "HISS": 0.83, "HSE06, relaxed": 0.77}, "barrier's_range_across_methods": {"eV": 0.06, "percent_of_their_mean": 8}, "zero-point_change_eV": -0.13, "rates": {"100 °C": {"prefactor_THz": 1300.0, "log10_of_the_rate_per_second": {"r²SCAN": 4.6, "HSE06": 4.7, "DD-PBE0": 4.6, "HISS": 4.0, "HSE06, relaxed": 4.8}, "range_in_decades": 0.8, "H's_rate_over_D's": 6.6}, "250 °C": {"prefactor_THz": 270.0, "log10_of_the_rate_per_second": {"r²SCAN": 7.0, "HSE06": 7.0, "DD-PBE0": 6.9, "HISS": 6.5, "HSE06, relaxed": 7.0}, "range_in_decades": 0.6, "H's_rate_over_D's": 3.4}, "400 °C": {"prefactor_THz": 130.0, "log10_of_the_rate_per_second": {"r²SCAN": 8.3, "HSE06": 8.3, "DD-PBE0": 8.3, "HISS": 7.9, "HSE06, relaxed": 8.4}, "range_in_decades": 0.4, "H's_rate_over_D's": 2.6}}}, {"hop": "the proton moves to another O", "saddles_on_the_way": 2, "at_the_highest": "a rearrangement on the way", "H_moves_Å": [2.07], "film's_change": {"furthest_move": "Ga by 1.14 Å", "move_over_0.5_Å": "1 Ga, 2 O and 1 Zn", "bonds_broken": "2 In–O, 1 Ga–O and 1 Zn–O", "bonds_made": "1 In–O and 1 Ga–O"}, "saddle": {"its_unstable_mode_moves_most": "Ga", "hydrogen": [{"nearest_O_Å": 0.997, "next_O_Å": 1.64, "between_those_O_Å": 2.56, "nearest_O's_metals": "Ga at 1.83 Å (4 O), In at 2.12 Å (5 O)", "Bader_charge_e": 0.62}], "moving_O's_metals": "In at 2.05 Å (6 O), In at 2.07 Å (5 O)", "atoms_within_3.5_Å_of_the_moving_O_xyz": "O 0.00 0.00 0.00; In -0.35 0.85 -1.84; In 1.74 -1.09 -0.27; Ga -0.61 2.05 1.20; O -0.60 2.73 -0.50; O -1.89 1.08 2.09; In -1.70 -2.43 -0.57; O 3.06 0.46 0.20; O -1.54 -1.36 -2.34; O 0.51 -3.01 -0.83; O 1.55 1.79 -2.12; O 0.80 2.17 2.33; O -3.19 -0.81 -0.13; O -1.36 -2.70 1.43; Zn 2.47 1.72 1.58", "imaginary_wavenumber_cm⁻¹": 142}, "end": {"hydrogen_is": "a hydroxyl", "hydrogen": [{"nearest_O_Å": 1.001, "next_O_Å": 1.59, "between_those_O_Å": 2.57, "nearest_O's_metals": "Ga at 1.84 Å (4 O), In at 2.10 Å (5 O)", "Bader_charge_e": 0.62}]}, "end_over_the_start_eV": {"r²SCAN": 0.46, "HSE06": 0.42, "DD-PBE0": 0.41, "HISS": 0.41, "HSE06, relaxed": 0.41}, "barrier_eV": {"r²SCAN": 0.92, "HSE06": 0.94, "DD-PBE0": 0.94, "HISS": 1.01, "HSE06, relaxed": 0.94}, "barrier's_range_across_methods": {"eV": 0.08, "percent_of_their_mean": 9}, "zero-point_change_eV": -0.01, "rates": {"100 °C": {"prefactor_THz": 3.1, "log10_of_the_rate_per_second": {"r²SCAN": 0.0, "HSE06": -0.2, "DD-PBE0": -0.2, "HISS": -1.1, "HSE06, relaxed": -0.2}, "range_in_decades": 1.1, "H's_rate_over_D's": 1.1}, "250 °C": {"prefactor_THz": 2.9, "log10_of_the_rate_per_second": {"r²SCAN": 3.6, "HSE06": 3.4, "DD-PBE0": 3.4, "HISS": 2.8, "HSE06, relaxed": 3.4}, "range_in_decades": 0.8, "H's_rate_over_D's": 1.1}, "400 °C": {"prefactor_THz": 2.8, "log10_of_the_rate_per_second": {"r²SCAN": 5.5, "HSE06": 5.4, "DD-PBE0": 5.4, "HISS": 4.9, "HSE06, relaxed": 5.4}, "range_in_decades": 0.6, "H's_rate_over_D's": 1.0}}}, {"hop": "the proton moves to another O", "saddles_on_the_way": 2, "at_the_highest": "H turns on its O", "H_moves_Å": [3.17], "film's_change": {"furthest_move": "O by 0.66 Å", "move_over_0.5_Å": "1 O", "bonds_broken": "1 In–O"}, "saddle": {"its_unstable_mode_moves_most": "H", "hydrogen": [{"nearest_O_Å": 0.973, "next_O_Å": 1.97, "between_those_O_Å": 2.83, "nearest_O's_metals": "Zn at 2.18 Å (4 O), In at 2.23 Å (6 O), In at 2.24 Å (6 O)", "Bader_charge_e": 0.54}], "atoms_within_3.5_Å_of_the_moving_H_xyz": "H 0.00 0.00 0.00; O 0.75 -0.26 -0.56; Zn 1.15 0.16 1.54; O -0.81 -0.07 1.79; In -0.79 0.18 -2.11; O -0.94 2.06 -0.86; In -2.34 1.02 0.84; O -2.76 0.09 -1.00; Zn 0.70 2.87 -0.04; O 1.81 1.95 1.36; In 2.40 0.57 -1.84; O -0.93 -1.91 -2.35; Zn -0.91 -2.13 2.21; O 2.60 -0.84 2.10", "imaginary_wavenumber_cm⁻¹": 485}, "end": {"hydrogen_is": "a hydroxyl", "hydrogen": [{"nearest_O_Å": 1.005, "next_O_Å": 1.62, "between_those_O_Å": 2.61, "nearest_O's_metals": "Zn at 2.00 Å (4 O), Zn at 2.09 Å (4 O), In at 2.47 Å (5 O)", "Bader_charge_e": 0.59}]}, "end_over_the_start_eV": {"r²SCAN": 0.89, "HSE06": 0.82, "DD-PBE0": 0.82, "HISS": 0.8, "HSE06, relaxed": 0.82}, "barrier_eV": {"r²SCAN": 1.33, "HSE06": 1.35, "DD-PBE0": 1.35, "HISS": 1.38, "HSE06, relaxed": 1.34}, "barrier's_range_across_methods": {"eV": 0.05, "percent_of_their_mean": 4}, "zero-point_change_eV": -0.04, "rates": {"100 °C": {"prefactor_THz": 67.0, "log10_of_the_rate_per_second": {"r²SCAN": -4.1, "HSE06": -4.4, "DD-PBE0": -4.4, "HISS": -4.8, "HSE06, relaxed": -4.3}, "range_in_decades": 0.7, "H's_rate_over_D's": 1.5}, "250 °C": {"prefactor_THz": 60.0, "log10_of_the_rate_per_second": {"r²SCAN": 1.0, "HSE06": 0.8, "DD-PBE0": 0.8, "HISS": 0.5, "HSE06, relaxed": 0.9}, "range_in_decades": 0.5, "H's_rate_over_D's": 1.4}, "400 °C": {"prefactor_THz": 59.0, "log10_of_the_rate_per_second": {"r²SCAN": 3.8, "HSE06": 3.7, "DD-PBE0": 3.7, "HISS": 3.5, "HSE06, relaxed": 3.7}, "range_in_decades": 0.4, "H's_rate_over_D's": 1.4}}}]}, {"charge": "−1", "start": {"hydrogen_is": "H on metal", "hydrogen": [{"nearest_O_Å": 2.569, "its_metals": "Zn at 1.68 Å (3 O), In at 1.87 Å (4 O), Zn at 2.23 Å (4 O)", "Bader_charge_e": -0.45}]}, "search": "22 relaxations at neighbouring places, 12 NEBs and 16 saddles", "ionising": "It can give electrons to the conduction band, as it becomes a hydroxyl. In r²SCAN the lowest such way found has its top 0.80 eV over the start. That is only an upper bound, and has no rate, since the band lies well over its true edge at this k-point. That way is lower than any hop that was found at this charge, so in r²SCAN it would probably ionise first.", "hops": [{"hop": "from H on metal to a hydroxyl", "saddles_on_the_way": 1, "H_moves_Å": [2.15], "film's_change": {"furthest_move": "O by 0.58 Å", "move_over_0.5_Å": "1 O", "bonds_broken": "1 In–O"}, "saddle": {"its_unstable_mode_moves_most": "H", "hydrogen": [{"nearest_O_Å": 1.442, "next_O_Å": 2.65, "between_those_O_Å": 3.13, "nearest_O's_metals": "Zn at 1.92 Å (4 O), Zn at 1.94 Å (4 O), In at 2.30 Å (4 O)", "its_metals": "Zn at 1.73 Å (3 O), In at 1.90 Å (4 O)", "Bader_charge_e": -0.09}], "atoms_within_3.5_Å_of_the_moving_H_xyz": "H 0.00 0.00 0.00; O 0.34 -0.93 -1.05; Zn -0.25 0.12 1.71; In -1.50 0.45 -1.08; Zn 2.16 -0.33 -1.13; Zn 0.16 -2.56 -0.02; O -0.44 -1.87 1.83; O 1.49 0.89 2.22; O -3.03 -0.99 -0.51; O 2.79 1.52 -0.88; Zn 2.80 1.68 0.99; O -1.25 0.92 3.12", "imaginary_wavenumber_cm⁻¹": 1209}, "end": {"hydrogen_is": "a hydroxyl", "hydrogen": [{"nearest_O_Å": 0.977, "next_O_Å": 2.68, "between_those_O_Å": 3.1, "nearest_O's_metals": "Zn at 1.94 Å (4 O), Zn at 1.97 Å (4 O)", "Bader_charge_e": 0.46}], "trapped_electrons": {"of_the_highest_filled_level": "In with 3 O has 21% (and gains 0.76 e), Zn with 3 O has 12% (and gains 0.27 e)", "closest_of_those_metals": "In–Zn at 2.85 Å, against 3.36 in the perfect film"}}, "end_over_the_start_eV": {"r²SCAN": 0.28, "HSE06": 0.19, "DD-PBE0": 0.2, "HISS": 0.31, "HSE06, relaxed": 0.19}, "barrier_eV": {"r²SCAN": 1.19, "HSE06": 1.27, "DD-PBE0": 1.29, "HISS": 1.51, "HSE06, relaxed": 1.27}, "barrier's_range_across_methods": {"eV": 0.32, "percent_of_their_mean": 25}, "zero-point_change_eV": -0.07, "rates": {"100 °C": {"prefactor_THz": 160.0, "log10_of_the_rate_per_second": {"HSE06": -3.0, "DD-PBE0": -3.3, "HISS": -6.2, "HSE06, relaxed": -2.9}, "range_in_decades": 3.2, "H's_rate_over_D's": 3.5}, "250 °C": {"prefactor_THz": 59.0, "log10_of_the_rate_per_second": {"HSE06": 1.5, "DD-PBE0": 1.3, "HISS": -0.7, "HSE06, relaxed": 1.5}, "range_in_decades": 2.3, "H's_rate_over_D's": 2.1}, "400 °C": {"prefactor_THz": 40.0, "log10_of_the_rate_per_second": {"HSE06": 4.1, "DD-PBE0": 3.9, "HISS": 2.3, "HSE06, relaxed": 4.1}, "range_in_decades": 1.8, "H's_rate_over_D's": 1.8}}, "notes": ["At the saddle, in r²SCAN, the highest filled level lies over the conduction edge or within 0.3 eV of it, so in a larger cell the band may take its electrons."]}]}], "note_on_the_runs": "A run of rough relaxations has up to four, with the time of all and the steps of the longest.", "run_times": ["rough r²SCAN relaxations of a search, in our DFT code, 11 runs (163 atoms): 103 to 612 s each on 8 vCPUs (AMD EPYC, Intel Xeon).", "rough r²SCAN bands, with their saddles and descents, in our DFT code, 49 runs (163 atoms): 202 to 1,777 s each on 8 vCPUs (AMD EPYC).", "a rough r²SCAN saddle and its descents, in our DFT code (163 atoms): 548 s on 4 vCPUs (AMD EPYC 9755).", "r²SCAN saddle search and single point, in our DFT code, 5 runs (163 atoms): 253 to 324 s each on 8 vCPUs (AMD EPYC, Intel Xeon).", "single points in HSE06, DD-PBE0, HISS, with the search for lower states, in our DFT code (163 atoms): 38 s on one H100.", "HSE06 saddle search and single point, in our DFT code (163 atoms): 29 s on one H100.", "r²SCAN relaxation and single point, in our DFT code, 4 runs (163 atoms): 207 to 258 s each on 8 vCPUs (AMD EPYC).", "single points in HSE06, DD-PBE0, HISS, with the search for lower states, in our DFT code, 7 runs (163 atoms): 36 to 91 s each on one H200.", "HSE06 relaxation and single point, in our DFT code, 4 runs (163 atoms): 20 to 27 s each on one H200.", "the whole cell's rough r²SCAN force constants, by finite differences, in our DFT code, 5 runs (163 atoms): 170 to 197 s each on one H200.", "the whole cell's rough r²SCAN force constants, by finite differences, in our DFT code (163 atoms): 164 s on one H100.", "HSE06 saddle search and single point, in our DFT code, 3 runs (163 atoms): 28 to 36 s each on one H200."]}